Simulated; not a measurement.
{"material": "Cu(111) on TaN(11−20) (ε-TaN structure)", "family": "metal films on conducting carbides and nitrides", "design": {"metal": "Cu(111)", "substrate": "epsilon-TaN(11-20)"}, "interface": "Cu(111) on TaN(11−20) (ε-TaN structure)", "metal_structure": "fcc", "model": "A clean film on a clean face, at 0 K. It is strained to a common cell with at least six of its atoms to a layer, and never to a smaller one or a multiple of that, even where the two lattices match, so it usually meets the face at many different sites. The work of adhesion is the work to part them, or twice the metal's surface energy if that is less. The contact angle follows from it by the Young–Dupré equation.", "method": "r²SCAN+rVV10 with PAW at 450 eV, in the DFT code. The learned potential PET-MAD searched for the face's reconstruction and the film's placing, and DFT relaxed the lowest that it found, with the ceramic's lower half held and the film's outer layers rigid. There is no dipole correction. Each material's crystal and surface energy, and an insulator's band edges, were calculated once beforehand, and aren't among this design's timed runs.", "check_against_measurements": {"summary": "The work of adhesion was compared with published wetting, mostly read at second hand (Samsonov 1980, Xiao 1996, Nicholas 1998, Frage 2002, and others). Nearly all is of liquid drops, whose works were divided by 0.78, the median ratio of the liquids' measured tensions to the calculated surface energies. Only six pairs on these crystals were scored, too few for a verdict. Changes between Ag, Cu, Co and Ni on TiN were 0.89 J/m² off, against 1.68 for predicting none. The one change of substrate was 2.7 J/m² off, against a single doubtful angle for Co on ZrN, so the least change is supported only for a change of metal. On TiN and TiC, Ag, Cu, Co and Sn came out 0.5 to 1.2 J/m² too high. Pairs that reacted in the laboratory or were disputed were left out, though some are allowed here, such as Co on TiC. The angle was not scored, and the height is unchecked. Those six are all on the rock salt structure. Two that were found later, Cu on Mo₂C and Ag on Ti₂SnC, were missed by 0.1 and 0.2 J/m². The second was calculated to wet fully, so its value is just twice silver's surface energy. The other structures are unchecked, as are films of Sb, Bi and compounds.", "properties": {"work of adhesion": {"bar": "missed, with an error in a change of 1.30 J/m² where at most 0.45 was allowed, on 4 independent changes where 8 were needed", "least_change_taken_as_resolved": "1.5 J/m²"}}}, "work_of_adhesion_J_per_m2": 2.04, "work_to_part_J_per_m2": 2.04, "work_to_part_before_sides_relax_J_per_m2": 2.21, "work_to_part_by_PET_MAD_J_per_m2": 1.48, "contact_angle_degrees": 84, "metal_surface_energy_J_per_m2": 1.85, "ceramic_surface_energy_mean_of_both_faces_J_per_m2": 2.79, "first_layer_above_highest_ceramic_atom_angstrom": 1.98, "first_layer_to_nearest_ceramic_atom": {"Cu–Ta": {"least_angstrom": 2.86, "mean_angstrom": 2.96}, "Cu–N": {"least_angstrom": 1.95, "mean_angstrom": 2.32}}, "in_the_top_angstrom_of_a_cell_of_the_bare_face": "3 N and 3 Ta", "area_angstrom2": 78.3, "film_principal_strains": [-0.0005, -0.0487], "angle_as_laid_between_film_shortest_in_plane_bond_and_face_shortest_repeat_degrees": 14.5, "k_mesh": [3, 3, 1], "crystals": ["TaN is indexed in P-62m, with a = 5.189 Å, c = 2.904 Å, as DFT relaxed it. It started from the Crystallography Open Database's entry 2106407, which PET-MAD relaxed first."], "structure_relaxed_by_PET_MAD": {"cell_angstrom": [[0.0, 8.713, 0.0], [-8.988, 0.0, 0.0], [0.0, 0.0, 28.43]], "elements": ["Ta", "Ta", "Ta", "Ta", "Ta", "Ta", "Ta", "Ta", "Ta", "N", "N", "N", "N", "N", "N", "N", "N", "N", "Ta", "Ta", "Ta", "Ta", "Ta", "Ta", "Ta", "Ta", "Ta", "N", "N", "N", "N", "N", "N", "N", "N", "N", "Ta", "Ta", "Ta", "Ta", "Ta", "Ta", "Ta", "Ta", "Ta", "N", "N", "N", "N", "N", "N", "N", "N", "N", "Ta", "Ta", "Ta", "Ta", "Ta", "Ta", "Ta", "Ta", "Ta", "N", "N", "N", "N", "N", "N", "N", "N", "N", "Cu", "Cu", "Cu", "Cu", "Cu", "Cu", "Cu", "Cu", "Cu", "Cu", "Cu", "Cu", "Cu", "Cu", "Cu", "Cu", "Cu", "Cu", "Cu", "Cu", "Cu", "Cu", "Cu", "Cu", "Cu", "Cu", "Cu", "Cu", "Cu", "Cu", "Cu", "Cu", "Cu", "Cu", "Cu", "Cu", "Cu", "Cu", "Cu", "Cu", "Cu", "Cu", "Cu", "Cu", "Cu", "Cu", "Cu", "Cu", "Cu", "Cu", "Cu", "Cu", "Cu", "Cu", "Cu", "Cu", "Cu", "Cu", "Cu", "Cu"], "positions_angstrom": [[-2.825, 1.452, 6.363], [-2.825, 4.356, 6.363], [-2.825, 7.26, 6.363], [-0.002, 0.0, 6.491], [-0.002, 2.905, 6.491], [-0.002, 5.809, 6.491], [-6.167, 1.452, 6.363], [-6.167, 4.356, 6.363], [-6.167, 7.26, 6.363], [-4.496, 8.713, 6.464], [-4.496, 2.904, 6.464], [-4.496, 5.808, 6.464], [-7.264, 8.712, 5.5], [-7.264, 2.904, 5.5], [-7.264, 5.808, 5.5], [-1.728, 0.0, 5.5], [-1.728, 2.904, 5.5], [-1.728, 5.809, 5.5], [-7.449, 1.452, 8.846], [-7.449, 4.356, 8.846], [-7.449, 7.26, 8.846], [-4.494, 8.713, 8.682], [-4.494, 2.904, 8.682], [-4.494, 5.808, 8.682], [-1.54, 1.452, 8.845], [-1.54, 4.356, 8.845], [-1.54, 7.26, 8.845], [-0.0, 8.712, 9.249], [-0.0, 2.904, 9.249], [-0.0, 5.808, 9.249], [-2.729, 0.0, 9.819], [-2.729, 2.904, 9.819], [-2.729, 5.808, 9.819], [-6.259, 0.0, 9.819], [-6.259, 2.904, 9.819], [-6.259, 5.808, 9.819], [-2.996, 1.453, 11.394], [-2.991, 4.359, 11.396], [-2.994, 7.26, 11.401], [-0.007, -0.0, 11.338], [-0.002, 2.906, 11.34], [-0.01, 5.806, 11.34], [-6.002, 1.455, 11.4], [-6.005, 4.356, 11.395], [-6.0, 7.262, 11.394], [-4.496, -0.001, 12.251], [-4.5, 2.903, 12.233], [-4.494, 5.808, 12.233], [-7.259, 0.005, 12.359], [-7.265, 2.904, 12.378], [-7.268, 5.806, 12.356], [-1.739, -0.005, 12.363], [-1.73, 2.906, 12.36], [-1.732, 5.808, 12.381], [-7.475, 1.449, 13.954], [-7.464, 4.365, 13.953], [-7.468, 7.263, 13.938], [-4.493, 1.458, 13.998], [-4.499, 4.357, 13.98], [-4.505, 7.258, 13.999], [-1.532, 1.452, 13.94], [-1.537, 4.351, 13.956], [-1.524, 7.266, 13.956], [-0.005, 0.001, 14.523], [-0.018, 2.892, 14.592], [0.009, 5.821, 14.592], [-3.011, 0.007, 14.698], [-3.021, 2.905, 14.624], [-3.025, 5.8, 14.696], [-5.986, -0.006, 14.692], [-5.97, 2.914, 14.695], [-5.977, 5.81, 14.623], [-2.988, 11.608, 16.594], [-2.427, 9.23, 16.58], [-1.766, 15.659, 16.862], [-1.179, 13.326, 16.87], [-5.43, 12.133, 16.591], [-4.767, 9.852, 16.882], [-4.17, 7.529, 16.882], [-3.527, 13.975, 16.589], [-7.766, 12.759, 16.865], [-7.174, 10.428, 16.865], [-6.52, 8.166, 16.569], [-5.988, 14.516, 16.595], [-0.518, 11.074, 16.526], [-8.979, 8.7, 16.514], [-8.439, 15.026, 16.526], [-2.546, 12.93, 18.794], [-1.91, 10.621, 18.626], [-1.302, 8.319, 18.772], [-0.69, 14.692, 18.835], [-4.911, 13.524, 18.644], [-4.3, 11.223, 18.788], [-3.686, 8.887, 18.847], [-3.124, 15.245, 18.848], [-7.299, 14.127, 18.78], [-6.686, 11.787, 18.84], [-6.128, 9.433, 18.848], [-5.546, 15.834, 18.792], [-9.118, 12.336, 18.842], [-8.542, 10.021, 18.776], [-7.912, 7.712, 18.599], [-2.063, 14.286, 20.874], [-1.464, 11.962, 20.874], [-0.865, 9.639, 20.874], [-0.266, 7.315, 20.874], [-4.46, 14.866, 20.874], [-3.861, 12.543, 20.874], [-3.262, 10.22, 20.874], [-2.663, 7.896, 20.874], [-6.857, 15.447, 20.874], [-6.258, 13.124, 20.874], [-5.658, 10.8, 20.874], [-5.059, 8.477, 20.874], [-8.654, 13.705, 20.874], [-8.055, 11.381, 20.874], [-7.456, 9.058, 20.874], [-2.862, 11.575, 22.93], [-2.263, 9.252, 22.93], [-1.664, 15.641, 22.93], [-1.065, 13.318, 22.93], [-5.259, 12.156, 22.93], [-4.66, 9.832, 22.93], [-4.061, 7.509, 22.93], [-3.462, 13.898, 22.93], [-7.656, 12.737, 22.93], [-7.057, 10.413, 22.93], [-6.457, 8.09, 22.93], [-5.858, 14.479, 22.93], [-0.466, 10.994, 22.93], [-8.854, 8.671, 22.93], [-8.255, 15.06, 22.93]]}, "structure_relaxed_by_DFT": {"cell_angstrom": [[0.0, 8.713, 0.0], [-8.988, 0.0, 0.0], [0.0, 0.0, 28.43]], "elements": ["Ta", "Ta", "Ta", "Ta", "Ta", "Ta", "Ta", "Ta", "Ta", "N", "N", "N", "N", "N", "N", "N", "N", "N", "Ta", "Ta", "Ta", "Ta", "Ta", "Ta", "Ta", "Ta", "Ta", "N", "N", "N", "N", "N", "N", "N", "N", "N", "Ta", "Ta", "Ta", "Ta", "Ta", "Ta", "Ta", "Ta", "Ta", "N", "N", "N", "N", "N", "N", "N", "N", "N", "Ta", "Ta", "Ta", "Ta", "Ta", "Ta", "Ta", "Ta", "Ta", "N", "N", "N", "N", "N", "N", "N", "N", "N", "Cu", "Cu", "Cu", "Cu", "Cu", "Cu", "Cu", "Cu", "Cu", "Cu", "Cu", "Cu", "Cu", "Cu", "Cu", "Cu", "Cu", "Cu", "Cu", "Cu", "Cu", "Cu", "Cu", "Cu", "Cu", "Cu", "Cu", "Cu", "Cu", "Cu", "Cu", "Cu", "Cu", "Cu", "Cu", "Cu", "Cu", "Cu", "Cu", "Cu", "Cu", "Cu", "Cu", "Cu", "Cu", "Cu", "Cu", "Cu", "Cu", "Cu", "Cu", "Cu", "Cu", "Cu", "Cu", "Cu", "Cu", "Cu", "Cu", "Cu"], "positions_angstrom": [[-2.825, 1.452, 6.363], [-2.825, 4.356, 6.363], [-2.825, 7.26, 6.363], [-0.002, 0.0, 6.491], [-0.002, 2.905, 6.491], [-0.002, 5.809, 6.491], [-6.167, 1.452, 6.363], [-6.167, 4.356, 6.363], [-6.167, 7.26, 6.363], [-4.496, 8.713, 6.464], [-4.496, 2.904, 6.464], [-4.496, 5.808, 6.464], [-7.264, 8.712, 5.5], [-7.264, 2.904, 5.5], [-7.264, 5.808, 5.5], [-1.728, 0.0, 5.5], [-1.728, 2.904, 5.5], [-1.728, 5.809, 5.5], [-7.449, 1.452, 8.846], [-7.449, 4.356, 8.846], [-7.449, 7.26, 8.846], [-4.494, 8.713, 8.682], [-4.494, 2.904, 8.682], [-4.494, 5.808, 8.682], [-1.54, 1.452, 8.845], [-1.54, 4.356, 8.845], [-1.54, 7.26, 8.845], [-0.0, 8.712, 9.249], [-0.0, 2.904, 9.249], [-0.0, 5.808, 9.249], [-2.729, 0.0, 9.819], [-2.729, 2.904, 9.819], [-2.729, 5.808, 9.819], [-6.259, 0.0, 9.819], [-6.259, 2.904, 9.819], [-6.259, 5.808, 9.819], [-3.006, 1.453, 11.396], [-2.998, 4.358, 11.398], [-3.001, 7.26, 11.405], [-0.001, 0.001, 11.327], [0.002, 2.906, 11.329], [-0.004, 5.808, 11.329], [-5.988, 1.454, 11.405], [-5.991, 4.357, 11.398], [-5.983, 7.262, 11.396], [-4.494, 0.002, 12.231], [-4.497, 2.907, 12.212], [-4.492, 5.809, 12.212], [-7.249, 0.005, 12.342], [-7.253, 2.905, 12.362], [-7.254, 5.808, 12.34], [-1.741, -0.002, 12.343], [-1.736, 2.908, 12.34], [-1.736, 5.81, 12.363], [-7.467, 1.451, 13.941], [-7.459, 4.363, 13.941], [-7.465, 7.263, 13.912], [-4.491, 1.457, 13.98], [-4.496, 4.359, 13.953], [-4.501, 7.26, 13.981], [-1.528, 1.453, 13.914], [-1.532, 4.354, 13.942], [-1.525, 7.265, 13.942], [-0.002, 0.002, 14.469], [-0.016, 2.891, 14.527], [0.014, 5.823, 14.526], [-2.994, 0.013, 14.633], [-3.01, 2.907, 14.573], [-3.017, 5.797, 14.636], [-5.996, -0.009, 14.631], [-5.974, 2.919, 14.635], [-5.983, 5.811, 14.574], [-2.977, 11.598, 16.527], [-2.415, 9.22, 16.51], [-1.764, 15.647, 16.781], [-1.176, 13.323, 16.797], [-5.416, 12.117, 16.526], [-4.761, 9.835, 16.806], [-4.169, 7.523, 16.809], [-3.525, 13.966, 16.523], [-7.762, 12.744, 16.791], [-7.167, 10.421, 16.782], [-6.521, 8.151, 16.502], [-5.984, 14.499, 16.53], [-0.517, 11.063, 16.471], [-8.971, 8.69, 16.465], [-8.427, 15.015, 16.47], [-2.545, 12.931, 18.727], [-1.914, 10.621, 18.578], [-1.304, 8.315, 18.706], [-0.69, 14.687, 18.773], [-4.916, 13.525, 18.594], [-4.301, 11.219, 18.721], [-3.684, 8.879, 18.785], [-3.116, 15.244, 18.782], [-7.301, 14.124, 18.715], [-6.685, 11.78, 18.777], [-6.12, 9.434, 18.781], [-5.544, 15.837, 18.726], [-9.111, 12.337, 18.779], [-8.537, 10.025, 18.706], [-7.915, 7.714, 18.557], [-2.056, 14.28, 20.814], [-1.457, 11.957, 20.814], [-0.858, 9.633, 20.814], [-0.258, 7.31, 20.814], [-4.453, 14.861, 20.814], [-3.854, 12.538, 20.814], [-3.254, 10.214, 20.814], [-2.655, 7.891, 20.814], [-6.849, 15.442, 20.814], [-6.25, 13.118, 20.814], [-5.651, 10.795, 20.814], [-5.052, 8.472, 20.814], [-8.647, 13.699, 20.814], [-8.048, 11.376, 20.814], [-7.448, 9.052, 20.814], [-2.855, 11.569, 22.87], [-2.256, 9.246, 22.87], [-1.656, 15.635, 22.87], [-1.057, 13.312, 22.87], [-5.252, 12.15, 22.87], [-4.652, 9.827, 22.87], [-4.053, 7.504, 22.87], [-3.454, 13.893, 22.87], [-7.648, 12.731, 22.87], [-7.049, 10.408, 22.87], [-6.45, 8.084, 22.87], [-5.851, 14.474, 22.87], [-0.458, 10.989, 22.87], [-8.847, 8.665, 22.87], [-8.247, 15.055, 22.87]]}, "run_times": ["search of a film's placings with PET-MAD (132 atoms): 105 s on 16 vCPUs (AMD EPYC).", "r²SCAN+rVV10 relaxation of a slab, 5 runs (60 to 132 atoms): 54 to 541 s each on 16 vCPUs (AMD EPYC, Intel Xeon)."]}